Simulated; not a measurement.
{"formula": "Ba5Ir2", "space_group": "C2/c", "property": "relaxed structure and formation energy", "method": {"name": "r²SCAN", "program": "our DFT code", "known_error": "On alloys and other crystals with few anions or none in our tests, it missed measured formation enthalpies by 0.05 eV per atom and volumes by 1.5% on average. Its competing phases and elements may have used any of our builds. Put on one zero, their energies agreed within 0.13 meV per atom in nine of ten, but about one magnetic run in fifty ended in another state."}, "notes": ["A learned potential took the relaxation's first steps, and DFT finished it. No distortion of lower symmetry was looked for, except any that an order of spins or orbitals brings, so the crystal may be unstable against one.", "The values with spin–orbit coupling rest on a further run, with no atom moved. All the others leave it out. In our tests on six compounds, our DFT code and VASP differed by 0.01 eV per atom on average in the coupling's effect on the formation energy.", "The hull is built from a list of measured and predicted phases of these elements, in the same method. Most of those were relaxed by a learned potential and then loosely by DFT, which in a few left the potential's cell as it was.", "In our tests the cohesive energies of 22 transition metals missed by 0.4 eV per atom on average, and a compound carries its elements' errors in proportion.", "The states at the Fermi level are averaged over about 0.1 eV.", "A label such as Ba1 counts that element's sites, in the structure's order.", "The formation energy is relative to bcc Ba and fcc Ir.", "Our list of phases has no other structure of this formula, so none was compared."], "structure": {"cell": {"a": 17.604, "b": 7.409, "c": 8.203, "beta": 94.04}, "sites": [["Ba", "4e", 0, 0.0479, 0.25], ["Ba", "8f", 0.0888, 0.4035, 0.9087], ["Ba", "8f", 0.2128, 0.0725, 0.3352], ["Ir", "8f", 0.1088, 0.2255, 0.5768]], "relaxed_in": "r²SCAN", "before_relaxation": {"source": "a calculated one, made by putting other elements into a structure from the Materials Project or the Crystallography Open Database and relaxing it with the learned potential PET-OMat", "space_group": "C2/c", "cell": {"a": 17.931, "b": 7.414, "c": 8.294, "beta": 95.97}, "sites": [["Ba", "4e", 0, 0.0605, 0.25], ["Ba", "8f", 0.089, 0.3951, 0.9139], ["Ba", "8f", 0.2134, 0.0751, 0.3279], ["Ir", "8f", 0.1091, 0.2204, 0.5788]]}}, "values": {"formation_energy_eV_per_atom": -0.173, "energy_above_hull_meV_per_atom": 70, "cohesive_energy_eV_per_atom": 3.66, "band_gap_eV": 0.0, "states_at_fermi_level_per_eV_per_atom": 0.61, "unenhanced_sommerfeld_coefficient_mJ_per_K2_per_mol_of_atoms": 1.44, "density_g_per_cm3": 6.67, "volume_Å3_per_atom": 38.12, "magnetic_order": "none", "formation_energy_with_spin_orbit_eV_per_atom": -0.142, "band_gap_with_spin_orbit_eV": 0.0, "states_at_fermi_level_with_spin_orbit_per_eV_per_atom": 0.62, "dimensions_of_bonding": 3, "is_polar": false, "nearest_neighbours_Å": {"Ba–Ir": 3.01}, "neighbours": {"Ba1": "4 Ir (2 at 3.19 and 2 at 3.44 Å) and 4 Ba (2 at 3.77 and 2 at 3.88 Å)", "Ba2": "3 Ir (1 at 3.07, 1 at 3.08 and 1 at 3.73 Å, the nearest two 140° apart) and 3 Ba (1 at 3.84, 1 at 3.88 and 1 at 3.92 Å)", "Ba3": "3 Ir (1 at 3.01, 1 at 3.49 and 1 at 3.51 Å) and 1 Ba at 3.77 Å", "Ir": "8 Ba at 3.01 to 3.73 Å"}, "lowest_mixture_of_other_formulas": [{"formula": "Ba4Ir", "space_group": "Cmmm", "share_of_atoms": 0.679, "formation_energy_eV_per_atom": -0.211, "structure_is_from": "OQMD"}, {"formula": "Ba8Ir7", "space_group": "P-6m2", "share_of_atoms": 0.321, "formation_energy_eV_per_atom": -0.312, "structure_is_from": "our own calculations"}], "energy_above_that_mixture_meV_per_atom": 70}, "notes_on_the_results": {"notes": ["No lower state came from starting with parallel or opposed spins."]}, "run_times": {"relaxation_and_ground_state": ["The learned potential PET-MAD, first guess at the structure, which DFT may not use (14 atoms): 16 s on 4 vCPUs (AMD EPYC).", "Our DFT code, r²SCAN single point, 2 runs (14 atoms): 24 s (72 k-points, light settings) and 4.1 min (24 k-points, spin-polarised) on 4 vCPUs.", "Our DFT code, r²SCAN single point, 8 runs (14 atoms, 72 k-points, spin-polarised, light settings): 21 to 44 s each on 16 vCPUs (AMD EPYC), summing to 4.2 min.", "Our DFT code, r²SCAN relaxation (14 atoms, 90 k-points, 6 steps): 25 s on 16 vCPUs (AMD EPYC).", "Our DFT code, r²SCAN relaxation (14 atoms, 162 k-points, 2 steps): 3 s on one H100 GPU.", "Our DFT code, r²SCAN single point with band energies (14 atoms, 100 k-points, bands at 112 k-points): 1.9 min on 4 vCPUs (Intel Xeon Platinum 8488C).", "Our DFT code, r²SCAN single point with density of states (14 atoms, 36 k-points, 288-point k-mesh for the density of states): 43 s on 4 vCPUs (Intel Xeon 6975P-C).", "Our DFT code, r²SCAN+SOC single point with density of states (14 atoms, 36 k-points, 288-point k-mesh for the density of states): 36 s on 16 vCPUs (AMD EPYC).", "Together these used 1.9 vCPU-hours and 3 s of an H100."]}}